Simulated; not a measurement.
{"property": "adsorption energy", "adsorbate": "XeF2", "adsorbate_name": "xenon difluoride", "adsorbate_formula": "F2Xe", "surface": "bare amorphous InGaZnO₄", "series": ["Adsorption of fluorinating gases on bare amorphous InGaZnO₄, changing the gas"], "definition": "The energy of the slab with one adsorbate, less those of the relaxed clean slab and the free adsorbate, so that a negative one means binding. It has no zero-point, thermal or spin–orbit term.", "method": "Plane-wave PAW DFT, with a dipole correction and Gaussian smearing of 0.01 eV, extrapolated to none. r²SCAN+rVV10 relaxed the slabs at a cutoff of 570 eV with the Γ point. rev-vdW-DF2, RPBE-D3, HSE06-D3 and ωB97M-V are self-consistent single points on those structures, at 510 eV (570 for ωB97M-V). D3 is the dftd3 library's, with zero damping for RPBE and Becke–Johnson damping for HSE06. The free adsorbate is in a box, at Γ. The DFT code's cutoffs are the middle of a smooth edge, and its single points have its search for lower electronic states. The slab's runs have no spin, and that with the adsorbate was tested for a magnetic state.", "slab": "The slab was cut from a glass that the learned potential PET-MAD-S 1.6 quenched from the melt, and that r²SCAN+rVV10 relaxed to zero stress. Its lower part is held, and carries three split water molecules. That potential placed the water, and annealed the slab, and r²SCAN+rVV10 then chose among several forms. Its cell has 51 O, 12 Zn, 12 In, 12 Ga and 6 H, and one adsorbate on one side, which is 0.86 per nm².", "search": "The learned potential PET-MAD with D3 proposed poses from 80 starts and 24 further moves, and a second search proposed other sites for a product. DFT took a few steps in 13 trials, and went on to relax 7. The search was for the whole molecule, and didn't look for its reactions, whose products may lie much lower. Starts were put in contact, so a barrier may lie between the gas and a structure here.", "known_errors": "Against 25 measured energies of small molecules on bare MgO, TiO₂ and ZnO, r²SCAN+rVV10 passed our check. It missed them by 0.12 eV on average (20% of their mean), always binding too strongly, and changes between like cases by 0.08 eV (23%). The other methods' errors in the energies were 9% in rev-vdW-DF2, 17% in RPBE-D3, 24% in HSE06-D3 and 19% in ωB97M-V. None of those adsorbates had F or Xe, so this case counts as unchecked. In 76 adsorptions of molecules on silicon and, less often, its oxide and nitride, mostly weak ones, the mean differences from our values corrected to CCSD(T) were 8% (0.05 eV) for r²SCAN+rVV10, 10% for rev-vdW-DF2, 12% for ωB97M-V, 15% for RPBE-D3 and 17% for HSE06-D3. In 70 random cases, two searches that were at least as thorough as this one differed by over 0.05 eV in five (by up to 1.2 eV, or about 50%), and in a sixth only one of them found a minimum with the molecule whole. So a lower structure is missed in a few per cent or more. In 25 cases, 1.3 to 2 times the area moved the energy by 0.02 eV on average (1%), and 0.19 at most. In 27 cases on nine crystalline faces, a slab half as thick again moved it by 0.01 eV on average (1%) and 0.08 at most, but on rutile TiO₂(110) the thickness moved it by up to 0.3 eV (12%). ", "notes": ["This is one patch of 1.2 nm² of one glass, whose sites differ from each other and from other patches'."], "adsorption_energy_eV": {"r²SCAN+rVV10": -1.09, "rev-vdW-DF2": -0.74, "RPBE-D3": -0.5, "HSE06-D3": -0.84, "ωB97M-V": -0.99}, "agreement": "The 5 functionals agree on the sign. They span 0.59 eV, or 54% of r²SCAN+rVV10's value.", "lower_product_from_another_start": {"about": "So in r²SCAN+rVV10 the whole adsorbate is at best metastable. The barrier to this wasn't calculated and may be high, and other products may lie lower.", "binding": "It is split into Xe (bonded to the surface's Zn) and 2 × F (bonded to the surface's Ga). Within the adsorbate 2 Xe–F bonds opened. Within the slab 1 Ga–O bond opened and 1 O–O bond formed.", "energy_from_the_same_zero_eV": {"r²SCAN+rVV10": -2.98, "rev-vdW-DF2": -2.37, "RPBE-D3": -2.39, "HSE06-D3": -2.99, "ωB97M-V": -3.23}}, "log10_of_the_desorption_rate_per_s": {"about": "Only an estimate, which takes the binding energy for the barrier. Its prefactor of 1e16 per second is assumed, and could be off by two or three powers of ten. Each 0.1 eV of error in the energy is about another, and r²SCAN+rVV10 mostly binds too strongly, so the true rate is probably higher, and may lie outside the range. A reaction may come first.", "150 °C": {"r²SCAN+rVV10": 3, "range_over_the_functionals": [3, 10]}, "300 °C": {"r²SCAN+rVV10": 6, "range_over_the_functionals": [6, 12]}}, "in_r²SCAN+rVV10": {"geometry": {"about": "A bond here is a distance within 0.4 Å of the sum of two covalent radii, or 0.3 Å with H.", "binding": "1 of its F is bonded to 1 Ga of the surface; 1 of its F is bonded to 1 In of the surface.", "bonds_to_the_surface": {"adsorbate F (which had bonds to 1 Xe) to surface Ga (which had bonds to 4 O)": {"ang": [2.12], "bond_index_ICOBI": [0.23]}, "adsorbate F (which had bonds to 1 Xe) to surface In (which had bonds to 4 O)": {"ang": [2.38], "bond_index_ICOBI": [0.17]}}, "height_of_its_lowest_F_over_the_outermost_O_ang": -0.5, "its_most_changed_bonds_free_and_adsorbed_ang": {"Xe–F": [[1.993, 2.043], [1.993, 2.022]]}, "largest_move_in_the_slab_but_for_H_ang": {"Ga": 0.11}, "shortest_distance_to_its_periodic_images_ang": 8.54}, "parts_of_the_energy_eV": {"straining_the_slab": 0.11, "straining_the_adsorbate": 0.06, "joining_the_two_in_those_shapes": -1.26}, "rVV10's_term_within_the_whole_eV": -0.32, "bader_charges_e": {"net_on_the_adsorbate's_atoms": -0.03, "at_its_closest_bonds_before_and_after": {"surface Ga (which had bonds to 4 O)": [1.89, 1.95], "adsorbate F (which had bonds to 1 Xe)": [-0.6, -0.64], "surface In (which had bonds to 4 O)": [1.84, 1.89]}}, "dipole_of_the_free_adsorbate_debye": 0.0, "shift_of_the_vacuum_level_on_adsorption_eV": -0.4, "vibrations": {"about": "Harmonic and unscaled. The slab is fixed but for atoms bonded to the adsorbate (unless 6.5 or more times as heavy as their partner), so some modes are partly the slab's. The zero-point change is with all of it fixed. The adsorbed list has only modes with over 12% of their kinetic energy on the adsorbate. Modes against the surface are rough, and those under 100 cm⁻¹ aren't listed.", "free_per_cm": [549, 508, 209, 208], "adsorbed_per_cm": [483, 442, 266, 213, 203, 190, 160], "change_of_zero_point_energy_on_adsorption_eV": 0.02}, "other_relaxed_structures": [{"binding": "1 of its F is bonded to 1 Zn of the surface.", "closest_bonds": ["adsorbate F (which had bonds to 1 Xe) to surface Zn (which had bonds to 3 O), 2.03 Å"], "energy_from_the_same_zero_eV": -1.08}, {"binding": "1 of its F is bonded to 1 Ga of the surface.", "closest_bonds": ["adsorbate F (which had bonds to 1 Xe) to surface Ga (which had bonds to 4 O), 2.09 Å"], "energy_from_the_same_zero_eV": -0.94}, {"binding": "Its F is near enough to the surface's Zn for a long or partial bond.", "closest_bonds": ["adsorbate F (which had bonds to 1 Xe) to surface Zn (which had bonds to 3 O), 2.38 Å"], "energy_from_the_same_zero_eV": -0.89}], "structure": {"about": "In Å, from the slab's nearest atom, with z along the outward normal.", "cell_ang": [[10.829, 0.0, 0.0], [0.318, 10.751, 0.0], [0.0, 0.0, 32.0]], "adsorbate": ["Xe -2.84 2.11 1.88", "F -1.60 0.60 1.27", "F -4.23 3.43 2.50"], "nearest_atoms_of_the_slab": ["Ga 0.00 0.00 0.00", "In -4.71 4.93 0.71", "O 0.50 -1.07 1.40", "O -2.72 5.12 0.83", "O -1.17 -0.51 -1.36", "O 0.50 1.74 -0.37", "Zn -3.05 -0.41 -1.24", "O -6.17 5.78 1.77", "O -4.43 -0.11 0.06", "O -5.25 3.38 -0.58", "Zn -5.13 1.53 -0.66", "O -2.27 3.54 -1.70"]}}, "orbital_levels_from_the_vacuum_eV": {"about": "A thin slab's edges differ from a thick crystal's, and may be those of either face. An empty level within 1.2 eV of the vacuum is left out.", "r²SCAN+rVV10": {"clean_slab_over_the_whole_zone": {"highest_filled": -7.22, "lowest_empty": -5.28}, "free_adsorbate": {"highest_filled": -8.55, "lowest_empty": -3.85}, "with_the_adsorbate_on_the_mesh": {"highest_filled": -6.85, "lowest_empty": -5.48, "shares_of_those_on_the_adsorbate": [0.0, 0.9]}}, "HSE06": {"clean_slab_over_the_whole_zone": {"highest_filled": -8.01, "lowest_empty": -4.99}, "free_adsorbate": {"highest_filled": -9.5, "lowest_empty": -3.48}, "with_the_adsorbate_on_the_mesh": {"highest_filled": -7.61, "lowest_empty": -5.11, "shares_of_those_on_the_adsorbate": [0.0, 0.91]}}}, "runs_below": "They are those on the slab with its adsorbate, and any that ran out of memory. The references' had like inputs, and are left out with their warnings. The first steps were stopped after six on purpose, which the DFT code can call a failure.", "run_times": ["search for poses with the learned potential PET-MAD-S 1.6.0 and D3 (96 atoms): 595 s on 16 vCPUs (Intel Xeon).", "r²SCAN+rVV10 first steps from several poses in the DFT code, 4 runs (96 atoms): 181 to 1,664 s each on 8 vCPUs (AMD EPYC, Intel Xeon).", "r²SCAN+rVV10 relaxation, 6 runs (96 atoms): 46 to 397 s each on 8 vCPUs (AMD EPYC, Intel Xeon).", "relaxations with a learned potential, and not DFT (96 atoms): 26 s on one shared H100.", "r²SCAN+rVV10 forces at displaced structures, for vibrations, in the DFT code (96 atoms): 822 s on 8 vCPUs (AMD EPYC).", "r²SCAN+rVV10 single point, 5 runs (96 atoms): 94 to 174 s each on 8 vCPUs (AMD EPYC, Intel Xeon).", "rev-vdW-DF2 and RPBE single points, 2 runs (96 atoms): 31 to 54 s each on 8 vCPUs (AMD EPYC).", "HSE06 single point, 2 runs (96 atoms): 333 to 653 s each on 8 vCPUs (AMD EPYC, Intel Xeon).", "run in the DFT code that needed more memory, 2 runs: 415 to 1,429 s each on 8 vCPUs (AMD EPYC, Intel Xeon).", "ωB97M-V single point, 2 runs (96 atoms): 534 to 927 s each on 16 vCPUs (AMD EPYC, Intel Xeon)."]}